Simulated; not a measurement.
{"formula": "MoPt12Cu3", "space_group": "P4/mmm", "property": "magnetic ground state among collinear orders", "method": {"name": "r²SCAN", "program": "dft", "known_error": "On metals with no moment on V to Ni or in an f shell in our tests, it told rightly whether a magnet has a net moment or is an antiferromagnet in 4 of 7, gave moments to 7 of 18 that have no magnetic order, and made weak magnets' moments several times too large. Its competing phases and elements may have used any of our builds. Put on one zero, their energies agreed within 0.13 meV per atom in nine of ten, but about one magnetic run in fifty ended in another state."}, "notes": ["The moments are spins alone, and a site's is that within a sphere whose radius is about 0.4 of its atom's shortest bond.", "The values with spin–orbit coupling rest on a further run, with no atom moved and the spins started along c. All the others leave it out.", "The polarisation is averaged over about 0.1 eV."], "caution": "Some of these results are doubtful; see the notes after them.", "structure": {"cell": {"a": 3.892, "c": 15.441}, "sites": [["Mo", "1a", 0, 0, 0], ["Pt", "1c", 0.5, 0.5, 0], ["Pt", "1d", 0.5, 0.5, 0.5], ["Pt", "2h", 0.5, 0.5, 0.2517], ["Pt", "4i", 0, 0.5, 0.1256], ["Pt", "4i", 0, 0.5, 0.3759], ["Cu", "1b", 0, 0, 0.5], ["Cu", "2g", 0, 0, 0.2538]], "relaxed_in": "r²SCAN", "starting_structure": "a calculated one from the Alexandria database"}, "values": {"magnetic_order": "ferromagnetic", "kind_of_order_is_decided_in_this_method": false, "net_moment_μB_per_formula_unit": 0.3, "magnetisation_T": 0.015, "site_moments_μB": {"Mo": 0.28}, "spin_polarisation_at_fermi_level_percent": 5, "with_spin_orbit": {"sizes_of_spin_moments_μB": {"Mo": 0.3}, "net_spin_moment_μB_per_formula_unit": 0.37}, "without_it_on_the_same_k_points": {"sizes_of_spin_moments_μB": {"Mo": 0.31}, "net_spin_moment_μB_per_formula_unit": 0.43}, "list_of_orders": [{"order": "spins opposed in all of the Mo–Mo pairs at 15.44 Å", "energy_meV_per_magnetic_atom": 0.0}, {"order": "parallel spins", "energy_meV_per_magnetic_atom": 0}, {"order": "no moments", "energy_meV_per_magnetic_atom": 2.4}]}, "ground_state": {"method": "r²SCAN", "program": "dft", "energy_above_hull_meV_per_atom": 22}, "notes_on_the_results": {"notes": ["By their coarse meshes of k-points, the list's energies can be several meV off.", "The magnetic order is undecided, since the lowest states are too close to rank with confidence. One of them has opposed spins and no net moment, and the values are for another. DFT often gives a metal weak moments that the real one lacks, so this one's may not be real.", "This is the lowest state found from seven collinear starts. The list's distances and energies, per Mo, are from rougher runs with fewer k-points, on the structure relaxed from parallel spins. With the full k-points, and relaxed only where that promised a gain, the best other state lies 0.2 meV per Mo higher."]}}